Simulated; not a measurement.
{"formula": "Y6Ag5Au", "space_group": "Cmmm", "property": "Mössbauer parameters", "of": {"nucleus": "197Au"}, "method": {"name": "r²SCAN", "program": "dft", "known_error": "Those of linear gold(I) were 11 to 38% too small, and those of square-planar gold(III) up to 1.9 mm/s off, most of all where the measured one is near zero."}, "notes": ["Spin–orbit coupling is left out, which can move the gradients at and beside Au. In our tests it moved some heavy elements' by next to nothing, and Bi's in Bi₂Se₃ by over half.", "The line was fitted to shifts from −1.47 to +2.45 mm/s, so one outside that range may be further off."], "values": {"sites": {"Au": {"isomer_shift_mm_per_s": null, "quadrupole_splitting_mm_per_s": 0.12}}}, "structure": {"cell": {"a": 5.11, "b": 15.344, "c": 7.238}, "sites": [["Y", "4k", 0, 0, 0.2539], ["Y", "8n", 0, 0.3352, 0.2507], ["Ag", "2b", 0.5, 0, 0], ["Ag", "4i", 0, 0.1662, 0], ["Ag", "4j", 0, 0.1715, 0.5], ["Au", "2c", 0.5, 0, 0.5]], "relaxed_in": "r²SCAN", "starting_structure": "a calculated one from the Alexandria database"}, "ground_state": {"method": "r²SCAN", "program": "dft", "energy_above_hull_meV_per_atom": 1, "magnetic_order": "none"}, "notes_on_the_results": {"notes": ["The parameters are for atoms at rest. Velocities are for the γ ray of 77.3 keV. The splitting has the sign of eQVzz, for the ground level's tabulated quadrupole moment Q of +547 mb (Stone, IAEA, INDC(NDS)-0833, 2021).", "At Au the isomer shift comes out as +5.98 mm/s.", "At Au, a coarser mesh of k-points changes the quadrupole splitting by 0.08 mm/s.", "So its gradient, in 10²¹ V/m², isn't given as a value: Vzz = +1.09 along b and η = 0.25.", "By Löwdin's projections in the DFT code, Au's d orbitals hold 9.58 electrons, and dxy + dx²−y² − (dxz + dyz)/2 − dz² is 0.00, with z along the axis of Vzz. These counts move charge from anions to cations, so they compare only between sites with like neighbours, and to about 0.03 electron. A positive imbalance makes Vzz more positive, but uneven p orbitals, which aren't counted, often outweigh it.", "The isomer shift is against a source in Pt, from the density at the nucleus by a straight line that is fitted to the measured shifts of 12 sites. It misses those by nearly a fifth of their range, so the shift isn't given as a value."]}, "run_times": {"this_property": ["r²SCAN single point with electric field gradients (12 atoms, 648 k-points): 2.2 min on 4 vCPUs (Intel Xeon).", "r²SCAN single point with electric field gradients on a coarser k-mesh as a check (12 atoms, 320 k-points): 38 s on 4 vCPUs (Intel Xeon).", "r²SCAN single point (12 atoms, 320 k-points): 17 s on 16 vCPUs (AMD EPYC).", "Together these used 16 vCPU-minutes."]}}